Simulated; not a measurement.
{"formula": "C7H16N8O4S2", "space_group": "C2", "property": "relaxed structure and formation energy", "method": {"name": "r²SCAN+rVV10", "program": "dft", "known_error": "On molecular and organic crystals with hydrogen in our tests, none with a Hubbard U, it put 14 formation energies 0.1 eV per atom below their measured enthalpies, and made volumes 5% too small, on average. Its competing phases and elements may have used any of our builds. Put on one zero, their energies agreed within 0.13 meV per atom in nine of ten, but about one magnetic run in fifty ended in another state."}, "notes": ["The hull is built from a list of measured and predicted phases of these elements, in the same method. Most of those were relaxed by a learned potential and then loosely by DFT, which in a few left the potential's cell as it was.", "The formation energy leaves out zero-point energy, which matters with so much hydrogen, and in our tests those of compounds rich in N–H bonds lay 0.06 to 0.19 eV per atom below their measured enthalpies.", "The cohesive energy is relative to free atoms, and not to free molecules.", "An organic compound can lie far above the hull and still keep, since its bonds change only over high barriers.", "The groups are judged by their atoms' distances, and leave out bonds to metals.", "A label such as C1 counts that element's sites, in the structure's order.", "The formation energy is relative to graphite, H₂ molecules, O₂ molecules, N₂ molecules and orthorhombic S₈.", "Our list of phases has no other structure of this formula, so none was compared.", "In a crystal of molecules, the gap in r²SCAN+rVV10 was typically 35 to 45% narrower than by G₀W₀ in our tests."], "structure": {"cell": {"a": 25.964, "b": 3.886, "c": 15.642, "beta": 119.78}, "sites": [["C", "2a", 0, 0, 0], ["C", "2b", 0, 0.4833, 0.5], ["C", "4c", 0.0304, 0.2256, 0.959], ["C", "4c", 0.0511, 0.2563, 0.572], ["C", "4c", 0.1041, 0.4116, 0.3544], ["C", "4c", 0.1205, 0.6591, 0.8412], ["C", "4c", 0.1628, 0.6294, 0.2788], ["C", "4c", 0.1943, 0.7012, 0.784], ["H", "4c", 0.0148, 0.644, 0.4594], ["H", "4c", 0.0333, 0.8421, 0.0589], ["H", "4c", 0.0246, 0.2179, 0.256], ["H", "4c", 0.039, 0.2139, 0.3773], ["H", "4c", 0.0426, 0.6214, 0.8427], ["H", "4c", 0.0407, 0.8398, 0.7428], ["H", "4c", 0.0794, 0.4073, 0.2111], ["H", "4c", 0.1097, 0.9109, 0.7217], ["H", "4c", 0.1282, 0.4764, 0.1331], ["H", "4c", 0.1291, 0.4273, 0.4977], ["H", "4c", 0.1312, 0.4061, 0.9612], ["H", "4c", 0.1588, 0.9369, 0.6483], ["H", "4c", 0.178, 0.6296, 0.461], ["H", "4c", 0.1915, 0.7362, 0.1827], ["H", "4c", 0.1949, 0.4291, 0.9448], ["H", "4c", 0.2308, 0.7661, 0.6973], ["O", "4c", 0.0018, 0.3435, 0.1275], ["O", "4c", 0.0473, 0.1366, 0.6438], ["O", "4c", 0.0844, 0.2912, 0.0121], ["O", "4c", 0.0928, 0.1922, 0.5554], ["N", "4c", 0.0542, 0.2384, 0.3291], ["N", "4c", 0.0644, 0.7452, 0.8118], ["N", "4c", 0.1142, 0.4811, 0.2785], ["N", "4c", 0.1398, 0.5035, 0.4459], ["N", "4c", 0.1415, 0.7705, 0.7817], ["N", "4c", 0.1517, 0.4828, 0.9225], ["N", "4c", 0.1599, 0.6125, 0.1919], ["N", "4c", 0.1944, 0.8087, 0.7035], ["S", "4c", 0.2196, 0.8178, 0.3772], ["S", "4c", 0.2471, 1.0065, 0.1219]], "relaxed_in": "r²SCAN+rVV10", "before_relaxation": {"source": "a measured one from the Crystallography Open Database", "space_group": "C2", "cell": {"a": 26.119, "b": 4.078, "c": 15.473, "beta": 119.51}, "sites": [["C", "2a", 0, 0, 0], ["C", "2b", 0, 0.4074, 0.5], ["C", "4c", 0.0297, 0.2131, 0.9583], ["C", "4c", 0.0511, 0.1967, 0.571], ["C", "4c", 0.1059, 0.3721, 0.357], ["C", "4c", 0.1206, 0.6177, 0.84], ["C", "4c", 0.1609, 0.6008, 0.2769], ["C", "4c", 0.1942, 0.6681, 0.783], ["H", "4c", 0.0114, 0.5305, 0.461], ["H", "4c", 0.029, 0.8625, 0.056], ["H", "4c", 0.0335, 0.1795, 0.276], ["H", "4c", 0.0424, 0.1655, 0.375], ["H", "4c", 0.0488, 0.6125, 0.852], ["H", "4c", 0.0492, 0.8135, 0.76], ["H", "4c", 0.0881, 0.3865, 0.229], ["H", "4c", 0.1173, 0.8275, 0.732], ["H", "4c", 0.1273, 0.4615, 0.135], ["H", "4c", 0.1349, 0.3875, 0.502], ["H", "4c", 0.135, 0.3895, 0.954], ["H", "4c", 0.1632, 0.8915, 0.659], ["H", "4c", 0.1756, 0.5825, 0.465], ["H", "4c", 0.1857, 0.6935, 0.191], ["H", "4c", 0.1912, 0.4145, 0.943], ["H", "4c", 0.2277, 0.7155, 0.701], ["O", "4c", 0.0018, 0.319, 0.1287], ["O", "4c", 0.0478, 0.0765, 0.6424], ["O", "4c", 0.0827, 0.2766, 0.0109], ["O", "4c", 0.0925, 0.1419, 0.5548], ["N", "4c", 0.0573, 0.2123, 0.334], ["N", "4c", 0.0663, 0.7013, 0.813], ["N", "4c", 0.1143, 0.4508, 0.2791], ["N", "4c", 0.1424, 0.4492, 0.4479], ["N", "4c", 0.1423, 0.7238, 0.7809], ["N", "4c", 0.1514, 0.4449, 0.9196], ["N", "4c", 0.1565, 0.5973, 0.1891], ["N", "4c", 0.1947, 0.7779, 0.7033], ["S", "4c", 0.2171, 0.778, 0.3748], ["S", "4c", 0.2481, 0.9791, 0.1241]]}}, "values": {"formation_energy_eV_per_atom": -0.43, "energy_above_hull_meV_per_atom": 68, "cohesive_energy_eV_per_atom": 4.41, "band_gap_eV": 3.48, "gap_is_direct": true, "least_direct_gap_eV": 3.48, "density_g_per_cm3": 1.65, "volume_Å3_per_atom": 9.26, "magnetic_order": "none", "covalent_groups_of_non_metals_per_formula_unit": {"C3H2O4": 1, "C2H7N4S": 2}, "dimensions_of_bonding": 0, "is_polar": true, "nearest_neighbours_Å": {"H–N": 1.01, "C–H": 1.09, "C–O": 1.25, "C–N": 1.31, "C–S": 1.68}, "neighbours": {"C1 and C2": "2 H at 1.09 Å (110 to 111° apart) and 2 C at 1.52 Å (C–C–C 109°)", "C3 and C4": "2 O at 1.25 to 1.27 Å (124° apart) and 1 C at 1.52 Å", "C5 and C6": "3 N at 1.31 to 1.36 Å", "C7 and C8": "2 N at 1.32 to 1.38 Å (113° apart) and 1 S at 1.68 Å", "H1 and H2": "1 C at 1.09 Å", "H3, H5, H7, H9, H10, H11 and H12": "1 N at 1.02 to 1.03 Å, facing 1 O at 1.79 to 1.89 Å (N–H···O 149 to 175°)", "H4 and H6": "1 N at 1.01 Å, facing 1 O at 2.01 to 2.12 Å (N–H···O 132 to 143°)", "H8": "1 N at 1.04 Å, facing 1 O at 1.71 Å (N–H···O 163°)", "H13 and H15": "1 N at 1.02 Å, facing 1 S at 2.20 to 2.24 Å (N–H···S 134 to 137°)", "H14": "1 N at 1.02 Å, facing 1 S at 2.34 Å (N–H···S 166°)", "H16": "1 N at 1.01 Å, facing 1 S at 2.75 Å (N–H···S 143°)", "O1, O2, O3 and O4": "1 C at 1.25 to 1.27 Å", "N1, N2, N4, N6, N7 and N8": "2 H at 1.01 to 1.03 Å (117 to 125° apart) and 1 C at 1.31 to 1.33 Å", "N3 and N5": "1 H at 1.03 to 1.04 Å and 2 C at 1.36 to 1.38 Å (C–N–C 130 to 131°)", "S1 and S2": "1 C at 1.68 Å"}, "lowest_mixture_of_other_formulas": [{"formula": "NH4CH2O2N", "space_group": "Ibam", "share_of_atoms": 0.595, "formation_energy_eV_per_atom": -0.731, "structure_is_from": "the Materials Project"}, {"formula": "(NH4)2S5", "space_group": "P2_1/c", "share_of_atoms": 0.162, "formation_energy_eV_per_atom": -0.3, "structure_is_from": "the Materials Project"}, {"formula": "C", "share_of_atoms": 0.124}, {"formula": "N2", "space_group": "P4_2/mnm", "share_of_atoms": 0.065, "formation_energy_eV_per_atom": -0.047, "structure_is_from": "the Materials Project"}, {"formula": "C3H6N6", "space_group": "P2_1/c", "share_of_atoms": 0.054, "formation_energy_eV_per_atom": -0.23}], "energy_above_that_mixture_meV_per_atom": 68}, "measured": ["Measured at 295 K: a = 26.119 Å, b = 4.078 Å, c = 15.473 Å and β = 119.51° (Janczak, Crystal Growth & Design, 2015; COD 4516448). The relaxed volume is 4.5% smaller. In the measured cell, the relaxed fractional coordinates put every atom but H within 0.17 Å of its measured place, and every H within 0.34 Å. A measured place of H is often rough, above all where it was found with X-rays, which hardly see H and put it too near the atom that it is bonded to."], "notes_on_the_results": {"notes": ["DFT reaches this structure both by itself and after a learned potential has taken the relaxation's first steps. No distortion of lower symmetry was looked for, except any that an order of spins or orbitals brings, so the crystal may be unstable against one.", "The strongest bonds, judged by their lengths, form separate C₂H₇N₄S and C₃H₂O₄ groups, and the shortest contact between those is H–O at 1.71 Å. Between atoms other than H it is O–N at 2.72 Å.", "No moments survive from a start with parallel spins.", "The band gap is direct, at Γ. The conduction bands are as low at the zone-boundary point k = (0, 0, 0.5), to within 0.01 eV. Here k is in the reciprocal axes of the conventional cell."]}, "run_times": {"relaxation_and_ground_state": ["The learned potential PET-MAD, first guess at the structure, which DFT may not use (74 atoms): 41 s on 4 vCPUs (Intel Xeon).", "r²SCAN+rVV10 single point, 2 runs (74 atoms, 20 k-points, spin-polarised): 16 to 52 s each on 16 vCPUs.", "r²SCAN+rVV10 relaxation, 4 runs (74 atoms): from 21 s (20 k-points, 2 steps) to 82 s (20 k-points, 12 steps) on 16 vCPUs (Intel Xeon), summing to 3.9 min.", "r²SCAN+rVV10 single point with band energies, 2 runs (74 atoms, 20 k-points): 16 s (bands at 27 k-points) and 73 s (bands at 48 k-points) on 16 vCPUs.", "Together these used 1.8 vCPU-hours."]}}